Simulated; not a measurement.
{"title": "The residual resistivity of Ru (hcp) with Sn on sites of Ru, 6.2 for each 100 of all its sites", "composition, at.%": {"Ru": 93.8, "Sn": 6.2}, "the perfect crystal": "Ru (hcp), P6_3/mmc (194)", "series": ["The residual resistivity of Ru (hcp) with Sn on sites of Ru", "The residual resistivity of Ru (hcp) with defects, about 6 for each 100 of all the crystal's sites", "The residual resistivity of metals with Sn on sites of the host, about 6 for each 100 of all the crystal's sites"], "method": "The Kubo–Greenwood formula, summed by our own script on the levels and velocities of plane-wave PAW DFT in VASP 6.6.1, in r²SCAN, PBEsol and LDA, all on structures that PBEsol relaxed at 400 eV on 2×2×2 k-points. Each method has one self-consistent run on each cell, on 8 other inequivalent k-points, at 400 eV, with a Gaussian smearing of 0.1 eV and the PBE PAW datasets Ru and Sn. The runs have no spin, and no moments were tried. A periodic cell conducts perfectly by itself, so each one's conductivity, as a mean over directions, was summed with an added scattering rate η of 0.1 to 0.5 eV (a Lorentzian's half width), and fitted to 1/(ρ + aη) + cη. The result is the cells' mean ρ, and the extrapolation is our own. The atoms are at rest, so it leaves out phonons, as well as grain boundaries, surfaces, spin–orbit coupling and localisation beyond the cell.", "structures found by": "Three supercells of different shapes each had 192 Ru sites. In each, 12 random Ru atoms were replaced by Sn. Each cell was shaken and relaxed on the learned potential PET-MAD, and PBEsol then relaxed its atoms and its cell. The disorder is frozen in, and wasn't annealed. We didn't calculate whether the crystal would hold so much, or would hold it in this form, so a real film may instead have other defects, clusters or a second phase.", "our tests": "We compared about 680 of our results with about 3 defects for each 100 sites, in PBEsol, with the dilute limit by another method and program, which they needn't match exactly. In hosts with ample carriers, about 530 defects with no spin gave a median of 0.99 times that limit, with four fifths between 0.78 and 1.22 times, and all between 0.3 and 2.5. Another 70 weak scatterers, whose limit is under 5 µΩ·cm, gave 0.8 to 2.3 times, and 34 that were run with spin 0.2 to 1.9. In semimetals and other hosts with few carriers, 46 gave 0.1 to 3.3 times. That leaves out the cases that we call unresolved and ten whose guests lay in another place, and no larger amount was compared. The functionals share these errors, so their spread is no bound on them.", "lab check": "This method narrowly passed its lab check on crystals. r²SCAN (or PBEsol, for three with moments) was off by a factor of 1.32 on average, where our limit for passing is 1.35, against the measured residual resistivities of 21 crystals with 2 to 26% of vacancies or solutes. It gave 0.6 to 1.3 times the measured value, but 3.5 times for one nitride whose perfect crystal is unstable. It put in the right order all ten pairs that differ only in amount, and whose measured values differ by over 20%. None had interstitials or exchanged atoms, and none was of NiAl, TiN, Ru, Mo, Rh or Ir.", "results": {"r²SCAN": {"the residual resistivity, in µΩ·cm": 53.2, "the same from each cell alone, µΩ·cm": [53.2, 53.9, 52.4], "the same from η of 0.2 to 0.6 eV, µΩ·cm": 53.8, "the same for the perfect crystal, which should give zero, µΩ·cm": 0.3, "states at the Fermi level, per eV and atom": 0.79, "the perfect crystal's states there": 0.83}, "PBEsol": {"the residual resistivity, in µΩ·cm": 53.5, "the same from each cell alone, µΩ·cm": [53.4, 54.1, 52.8], "the same from η of 0.2 to 0.6 eV, µΩ·cm": 54.1, "the same for the perfect crystal, which should give zero, µΩ·cm": 0.3, "states at the Fermi level, per eV and atom": 0.82, "the perfect crystal's states there": 0.85}, "LDA": {"the residual resistivity, in µΩ·cm": 52.7, "the same from each cell alone, µΩ·cm": [52.8, 53.3, 52.0], "the same from η of 0.2 to 0.6 eV, µΩ·cm": 53.3, "the same for the perfect crystal, which should give zero, µΩ·cm": 0.3, "states at the Fermi level, per eV and atom": 0.82, "the perfect crystal's states there": 0.86}}, "the methods' range, as % of their mean": 2, "the resistivity over the number of defects for each 100 of all the sites, µΩ·cm": {"r²SCAN": 8.5, "PBEsol": 8.6, "LDA": 8.4}, "each element's rough share of the states at the Fermi level within the atoms' spheres, in r²SCAN, %": {"Ru": 98, "Sn": 2}, "the relaxed cells, in PBEsol": {"density, g/cm³": 12.5, "the perfect crystal's density, g/cm³": 12.7, "swelling over the perfect crystal with as many sites, % by volume (unsure by 0.5 points or more)": 2.9, "the largest principal strain of any cell against the perfect crystal, at equal volumes, % (unsure by up to 2 points)": 0.5, "rms move of the atoms from their sites, Å": 0.07, "shortest and typical distance from an atom of the first element to the nearest of the second, Å": {"Sn–Sn": [2.86, 3.61], "Sn–Ru": [2.63, 2.67], "Ru–Ru": [2.52, 2.59]}}, "the first cell": {"vectors, Å": [[5.419, -9.377, -8.588], [10.819, -0.015, 8.592], [-5.402, -9.376, 8.599]], "atoms, Å": [["Ru", 1.34, -14.84, 1.13], ["Ru", 2.73, -15.63, 3.19], ["Ru", 0.01, -12.51, 1.12], ["Ru", 1.38, -13.28, 3.18], ["Ru", 1.42, -13.25, 7.6], ["Ru", -1.38, -10.11, 5.36], ["Ru", 0.0, -10.89, 7.58], ["Ru", -2.7, -7.87, 5.31], ["Ru", -1.31, -8.64, 7.54], ["Ru", 2.72, -17.22, 1.14], ["Ru", 4.08, -17.99, 3.25], ["Ru", 4.08, -14.86, 5.4], ["Ru", 5.44, -15.55, 7.52], ["Ru", 2.66, -12.5, 1.08], ["Ru", 4.04, -13.32, 3.33], ["Ru", 2.76, -12.5, 5.38], ["Ru", 4.08, -13.29, 7.53], ["Ru", 1.37, -10.2, 1.17], ["Ru", 2.72, -10.96, 3.26], ["Ru", 1.4, -10.12, 5.37], ["Ru", 2.69, -10.96, 7.45], ["Ru", 1.31, -10.15, 9.7], ["Ru", 2.71, -10.89, 11.88], ["Ru", -0.02, -7.83, 1.19], ["Ru", 1.36, -8.6, 3.23], ["Ru", 0.01, -7.83, 5.4], ["Ru", 1.37, -8.6, 7.52], ["Ru", 0.02, -7.82, 9.68], ["Ru", 1.38, -8.61, 11.81], ["Ru", -1.3, -5.51, 5.36], ["Ru", 0.08, -6.28, 7.52], ["Ru", 4.09, -14.93, 1.14], ["Ru", 5.43, -15.62, 3.23], ["Ru", 2.69, -12.5, -3.17], ["Ru", 4.05, -13.27, -1.12], ["Ru", 6.79, -14.87, 5.39], ["Ru", 8.13, -15.65, 7.52], ["Ru", 6.82, -13.33, 3.34], ["Ru", 5.42, -12.52, 5.37], ["Ru", 6.78, -13.3, 7.52], ["Ru", 5.46, -12.57, 9.67], ["Ru", 6.77, -13.27, 11.8], ["Ru", 4.02, -10.13, -3.33], ["Ru", 4.01, -10.11, 1.17], ["Ru", 5.41, -10.91, 3.33], ["Ru", 4.06, -10.16, 5.42], ["Ru", 5.45, -10.97, 7.46], ["Ru", 5.44, -10.97, 11.89], ["Ru", 2.72, -7.78, -3.31], ["Ru", 4.07, -8.57, -1.09], ["Ru", 2.74, -7.8, 1.16], ["Ru", 4.07, -8.6, 3.29], ["Ru", 2.7, -7.82, 5.37], ["Ru", 4.07, -8.56, 7.47], ["Ru", 2.68, -7.77, 9.68], ["Ru", 4.07, -8.58, 11.9], ["Ru", 8.13, -17.2, 5.38], ["Ru", 9.48, -17.97, 7.51], ["Ru", 1.38, -5.46, 1.15], ["Ru", 2.71, -6.25, 3.27], ["Ru", 1.36, -5.49, 5.36], ["Ru", 2.7, -6.26, 7.51], ["Ru", 6.83, -14.93, 1.09], ["Ru", 8.13, -15.64, 3.26], ["Ru", 0.03, -3.1, 1.01], ["Ru", 1.43, -3.91, 3.22], ["Ru", 5.47, -12.53, -3.25], ["Ru", 6.83, -13.34, -1.11], ["Ru", 9.47, -14.87, 9.65], ["Ru", 0.01, -15.64, 3.22], ["Ru", 8.14, -12.52, 5.43], ["Ru", 9.49, -13.3, 7.52], ["Ru", 8.12, -12.5, 9.66], ["Ru", -1.38, -13.29, 3.14], ["Ru", 6.75, -10.12, 1.13], ["Ru", 8.08, -11.0, 3.34], ["Ru", 6.79, -10.15, 5.41], ["Ru", 8.14, -10.94, 7.53], ["Ru", 6.84, -10.17, 9.69], ["Ru", 8.14, -10.96, 11.82], ["Ru", 6.78, -10.16, 13.96], ["Ru", -2.7, -10.94, 7.51], ["Ru", 5.42, -7.84, -3.32], ["Ru", 6.77, -8.56, -1.08], ["Ru", 5.41, -7.87, 1.17], ["Ru", 6.78, -8.6, 3.28], ["Ru", 5.42, -7.81, 5.38], ["Ru", 6.78, -8.61, 7.53], ["Ru", 5.46, -7.79, 9.69], ["Ru", 6.77, -8.61, 11.81], ["Ru", 5.43, -7.81, 13.98], ["Ru", -4.09, -8.64, 7.51], ["Ru", 4.0, -5.52, -3.33], ["Ru", 4.03, -5.46, 1.17], ["Ru", 5.38, -6.3, 3.22], ["Ru", 4.07, -5.47, 5.4], ["Ru", 5.43, -6.27, 7.53], ["Ru", 4.06, -5.49, 9.66], ["Ru", 5.4, -6.27, 11.82], ["Ru", 9.47, -14.87, 5.38], ["Ru", 10.76, -15.65, 7.53], ["Ru", -2.76, -12.48, 5.35], ["Ru", 3.98, -3.87, -1.01], ["Ru", 2.69, -3.12, 1.09], ["Ru", 4.0, -3.9, 3.25], ["Ru", 2.72, -3.13, 5.38], ["Ru", 4.06, -3.92, 7.53], ["Ru", 8.16, -12.59, 1.1], ["Ru", 9.49, -13.3, 3.24], ["Ru", 1.35, -0.77, 1.06], ["Ru", 2.7, -1.57, 3.17], ["Ru", 6.84, -10.12, -3.33], ["Ru", 8.13, -10.99, -1.1], ["Ru", 0.02, -17.19, 1.07], ["Ru", 6.75, -8.61, -5.43], ["Ru", 10.82, -12.54, 5.4], ["Ru", 1.33, -13.24, -1.07], ["Ru", 10.86, -11.01, 3.31], ["Ru", 9.48, -10.17, 5.36], ["Ru", 10.79, -11.03, 7.54], ["Ru", 9.45, -10.18, 9.66], ["Ru", 0.0, -10.93, 3.19], ["Ru", 8.08, -7.78, -3.33], ["Ru", 8.08, -7.79, 1.13], ["Ru", 9.45, -8.57, 3.29], ["Ru", 8.12, -7.82, 5.4], ["Ru", 9.41, -8.64, 7.52], ["Ru", 8.12, -7.84, 9.68], ["Ru", -1.35, -8.6, 3.23], ["Ru", 1.42, -14.89, 5.29], ["Ru", 8.15, -6.21, -1.1], ["Ru", 6.82, -5.49, 1.09], ["Ru", 8.15, -6.3, 3.24], ["Ru", 6.77, -5.51, 5.45], ["Ru", 8.04, -6.28, 7.56], ["Ru", 6.75, -5.49, 9.69], ["Ru", 8.07, -6.32, 11.85], ["Ru", 12.15, -14.85, 5.31], ["Ru", 5.39, -3.1, 1.0], ["Ru", 5.39, -3.12, 5.42], ["Ru", 6.76, -3.92, 7.48], ["Ru", 10.84, -12.6, 1.08], ["Ru", 12.12, -13.31, 3.21], ["Ru", -1.34, -10.16, 9.68], ["Ru", 5.39, -1.52, 3.21], ["Ru", 9.49, -10.2, -3.29], ["Ru", 10.86, -10.98, -1.1], ["Ru", 12.2, -10.21, 5.3], ["Ru", 2.71, -11.0, -1.04], ["Ru", 10.87, -7.77, 1.12], ["Ru", 12.18, -8.63, 3.22], ["Ru", 10.81, -7.83, 5.29], ["Ru", 9.48, -5.48, 1.09], ["Ru", 10.82, -6.24, 3.24], ["Ru", 9.43, -5.45, 5.3], ["Ru", 9.42, -5.5, 9.68], ["Ru", 0.04, -6.3, 3.23], ["Ru", 2.75, -12.55, 9.64], ["Ru", 9.53, -3.91, 3.21], ["Ru", 8.15, -3.12, 5.44], ["Ru", 9.44, -3.84, 7.55], ["Ru", 8.06, -3.1, 9.6], ["Ru", 6.76, -0.77, 5.37], ["Ru", 8.11, -1.55, 7.5], ["Ru", 12.24, -10.15, 1.05], ["Ru", 13.5, -10.91, 3.19], ["Ru", 5.48, -17.17, 5.28], ["Ru", 12.24, -8.61, -1.08], ["Ru", 13.53, -7.83, 1.08], ["Ru", 4.06, -8.59, -5.43], ["Ru", 6.77, -14.85, 9.68], ["Ru", 13.53, -6.26, 3.17], ["Ru", 12.21, -5.46, 5.29], ["Ru", 2.71, -6.23, -1.06], ["Ru", 10.83, -3.16, 5.38], ["Ru", 1.38, -3.84, -1.07], ["Ru", 4.07, -10.16, 13.96], ["Ru", 10.83, -1.55, 7.51], ["Ru", 14.87, -10.17, 1.06], ["Ru", 5.44, -10.88, -5.37], ["Sn", 0.0, -12.51, 5.39], ["Sn", 5.43, -12.57, 1.17], ["Sn", 5.42, -10.89, -1.16], ["Sn", 4.08, -10.16, 9.66], ["Sn", 5.4, -6.21, -1.08], ["Sn", 9.48, -10.23, 1.18], ["Sn", 9.5, -8.54, -1.16], ["Sn", 2.71, -15.64, -1.08], ["Sn", 6.76, -3.91, 3.24], ["Sn", 1.37, -8.68, -1.06], ["Sn", 10.78, -6.17, 7.5], ["Sn", -1.37, -3.89, 3.2]]}, "run_times": ["relaxations with the learned potential PET-MAD, and not DFT, 4 runs (192 atoms): 26 to 37 s each on 4 vCPUs (AMD EPYC, Intel Xeon).", "PBEsol relaxation, in VASP, 4 runs (192 atoms): 1,174 to 2,174 s each on 32 vCPUs (AMD EPYC, Intel Xeon).", "r²SCAN single point with optical matrix elements, in VASP, 6 runs (192 atoms): 1,785 to 3,559 s each on 32 vCPUs (AMD EPYC, Intel Xeon).", "PBEsol single point with optical matrix elements, in VASP, 6 runs (192 atoms): 1,512 to 2,669 s each on 32 vCPUs (AMD EPYC).", "LDA single point with optical matrix elements, in VASP, 6 runs (192 atoms): 1,391 to 3,692 s each on 32 vCPUs (AMD EPYC, Intel Xeon)."]}